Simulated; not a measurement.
{"formula": "OsSe2", "space_group": "Pa-3", "property": "relaxed structure and ground state", "method": {"name": "r²SCAN-L", "program": "VASP 6.6.1", "in_general": "The crystal is relaxed with density functional theory in VASP, a plane-wave PAW code, using r²SCAN-L, a meta-GGA functional that takes the density's Laplacian in place of the orbitals' kinetic energy, with spin. DFT starts from a learned potential's guess (PET-MAD or PET-OMat) where that lies near the starting structure, and from the starting structure too where the guess goes far. A few collinear magnetic orders are tried wherever a moment survives, and the relaxation keeps the starting symmetry unless such an order lowers it. All this is at 0 K, for perfectly ordered crystals, without zero-point energy, spin–orbit coupling, a Hubbard U or long-range dispersion forces. VASP gives the energies, forces and stresses, and our own optimiser moves the atoms and the cell, with the stress corrected for the finite cutoff. With moments it converges badly in VASP at these settings. In our tests on 16 small magnets a tenth of its runs failed, and only four crystals had a result after four or more hours on 16 CPUs. Four elements that it doesn't take here converged in it to energies that seem too low by over 0.1 eV per atom, and a compound could do the same.", "caveats": ["In our tests this functional took one or more elements, which it isn't run on, to energies that seem too low by over 0.1 eV per atom. A compound could do the same."]}, "structure": {"cell": {"a": 6.015}, "sites": [["Os", "4a", 0, 0, 0], ["Se", "8c", 0.3777, 0.3777, 0.3777]], "relaxed_in": "r²SCAN-L", "starting_structure": "a measured one from the Crystallography Open Database", "before_relaxation": {"space_group": "Pa-3", "cell": {"a": 5.946}, "sites": [["Os", "4a", 0, 0, 0], ["Se", "8c", 0.382, 0.382, 0.382]]}}, "values": {"volume_Å3_per_atom": 18.14, "density_g_per_cm3": 10.63, "formation_energy_eV_per_atom": -0.215, "band_gap_eV": 0.0, "magnetic_order": "none"}, "measured": ["Measured at an unlisted temperature: a = 5.946 Å (Stassen and Heyding, Canadian Journal of Chemistry, 1968; COD 9012407). The relaxed volume is 3.5% larger. In the measured cell, the relaxed fractional coordinates put every atom within 0.05 Å of its measured place. One Se atom's nearest Se in the measured crystal lies at 2.43 Å, and in the relaxed one those two lie 2.55 Å apart. Either the calculation or the measurement may be at fault, since published coordinates are often much less sure than the cell."], "notes_on_the_results": {"notes": ["Relaxed OsSe₂: space group Pa-3, 12 atoms in the primitive cell, 18.14 Å³ per atom, 10.63 g/cm³", "Neighbours: Os has 6 Se at 2.50 Å [OsSe₆ octahedron, angles 85 to 95°]. Se has 3 Os at 2.50 Å and 1 Se at 2.55 Å.", "Formation energy: −0.215 eV per atom, from hcp Os (space group P6_3/mmc) and trigonal Se (space group P3_121).", "Magnetism: no moments. No lower state came from starting with parallel spins.", "Band gap (r²SCAN-L): none, as the valence and conduction bands overlap, by at least 0.15 eV. The density of states at the Fermi level, averaged over about 0.1 eV, is 0.04 per eV per atom."]}, "run_times": {"this_calculation": ["VASP, r²SCAN-L single point, 4 runs (12 atoms): from 1.9 min (3×3×3 k-mesh, spin-polarised, light settings) to 4.3 min (250 k-points) on 4 vCPUs (AMD EPYC), summing to 12 min.", "The learned potential PET-OMat, finite-difference Hessian to precondition DFT's relaxation (12 atoms): 12 s on 4 vCPUs (AMD EPYC).", "VASP, r²SCAN-L relaxation (12 atoms, 5×5×5 k-mesh, 3 steps): 2.0 min on 16 vCPUs (AMD EPYC).", "VASP, r²SCAN-L single point with band energies (12 atoms, 250 k-points, bands at 130 k-points): 3.1 min on 16 vCPUs (AMD EPYC).", "Together these used 2.2 vCPU-hours."]}}